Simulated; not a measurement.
{"fragment": "RhF6", "formula": "RhF6", "covered_by": "Al*, 12 in the cell, or 11.9 a nm²", "face": "Rh(111)", "about": "Part of a network of reactions for the thermal atomic layer deposition of Rh on itself. The slab was cut from the crystal at rev-vdW-DF2's lattice (a = 3.811 Å), and is 6.6 Å thick, with its lowest 50% of atoms held. In rev-vdW-DF2's tests of this slab with Cl, CO and an adatom, a finer k-mesh than the energies' moved an energy of adsorption by up to 0.01 eV (0.6%), a wider cell (where the site was the same) by 0.04 eV (2.1%), and more held layers by 0.06 eV (3.0%), where the percentages are of those energies' mean size. The clean slab has no moment in rev-vdW-DF2, but r²SCAN+rVV10 has a magnetic state that is 3 meV an atom lower, which isn't used.", "method": "Plane-wave PAW DFT in our DFT code. rev-vdW-DF2 made the structures and vibrations, from starts that learned potentials proposed, and r²SCAN+rVV10, optB88-vdW and RPBE are single points on those structures. optB88-vdW is close kin to rev-vdW-DF2, so their agreement shows little. RPBE has no dispersion, so it binds large fragments too weakly, to the slab and to each other. A star marks what is adsorbed. Energies are electronic, with no zero-point energy unless they say so. PET-MAD ran with D3 dispersion. The slab is Rh64, with its lowest 32 atoms held, in a cell of 1.01 nm² by 25 Å, with a dipole correction. Its k-mesh is 2×2 shifted for structures and 3×3 shifted for energies, which are extrapolated from a Gaussian smearing of 0.2 eV. Each energy had a search for lower electronic states. rev-vdW-DF2's also tested for a magnet, and the other methods have spin only where it found one. In a bond or a structure the slab's atoms are marked (s) and the layer's (l), and z is from the slab's highest atom under the layer alone. Atoms count as bonded within 1.22 times the sum of their covalent radii plus 0.1 Å, and hollows of different stacking aren't told apart. Wavenumbers are with the slab held still, so by the reduced mass the stretch of a bond to one of its atoms is too low, by up to about half where that atom is much the lighter. The layer is held still too, so the stretch of a heavy atom's bond to one of its light atoms can be several times too low. The layer serves as the surface. Its atoms stay near their places in the lowest arrangement found in which all touch the slab, and none of the slab's moves by over about 1.8 Å. Each energy is taken against that layer alone. Whatever the equation names is added to the whole layer. Whether such a layer would form, or last at a process's temperature, isn't tested here.", "the_layer_alone_in_rev-vdW-DF2": {"copies_by_their_bonds": {"Al to 3 Rh": 12}, "contacts_of_bonding_length_between_copies": {"Al–Al": 27}}, "known_errors": ["Against 9 binding energies of H, O and small molecules on Ru, Rh and Ir, derived from measurements, the mean absolute error was 0.33 eV (29% of the mean size) in rev-vdW-DF2, 0.49 (43%) in r²SCAN+rVV10, 0.33 (29%) in optB88-vdW and 0.29 (25%) in RPBE. In rev-vdW-DF2, all of them were too strong. RPBE's error is mostly that of NH₃ and two alkanes, which it binds too weakly or not at all. In rev-vdW-DF2, 7 differences between them of over 0.2 eV (0.61 on average) were 25% off, and 100% had the right sign. So rev-vdW-DF2 missed our pass mark (0.2 eV and 25%, with differences under 50% off and 85% right in sign). Trends between faces are barely tested. No measured case had a halogen, a precursor or a large ligand, or was on Mo or a compound.", "In all 26 whole reactions that were checked against tabulated enthalpies (of metal halides, carbonyls and RuO₄), all four methods put the way from the gaseous precursor to the film too far uphill, by a mean 1.6 to 1.9 eV a molecule (47% to 57% of the mean size). Their spread doesn't show this error, and how it's shared among the steps is unknown.", "That check is of clean faces. Among spectators only two values were checked, water's binding among O on Ru and CO's barrier to burning among O on Rh (with 0.44 of a layer, against the measured 0.5), and the mean absolute error was 0.18 eV (20% of the mean size) in rev-vdW-DF2, 0.33 (37%) in r²SCAN+rVV10, 0.18 (21%) in optB88-vdW and 0.27 (30%) in RPBE. These are too few for a pass.", "A lower arrangement may exist. A fragment that is no step's reactant has seldom had such a start.", "Of 161 random states and tops on covered faces, a search twice as long from another seed found one lower by over 0.1 eV for 29 (18%), by 1.12 eV at most, and only a higher one for 25. It found one for 1 of the 2 that had none.", "In 14 random cases with no spin in the narrower cells, VASP's r²SCAN+rVV10 gave the saddles' heights over their two ends within 0.008 eV of this program's on average (1.0% of their mean size), and 0.04 eV at worst."], "search": "The learned potential PET-MAD relaxed 112 starts, and then 96 changes to the lowest. The starts brought the free molecule down onto the layer, so a lower form may lie behind a barrier. Another learned potential relaxed the lowest again, with more starts. DFT relaxed 4 of the proposed structures.", "reaction": "RhF6(g) → RhF6*", "its_energy_eV": {"covered": {"rev-vdW-DF2": -8.63, "r²SCAN+rVV10": -9.41, "optB88-vdW": -9.01, "RPBE": -7.56, "range": "1.85 eV, 21% of their mean size (0.78 eV without RPBE)", "signs": "agree"}, "clean": {"rev-vdW-DF2": -4.08, "r²SCAN+rVV10": -4.72, "optB88-vdW": -4.31, "RPBE": -3.06}}, "rise_from_the_clean_face_eV": {"rev-vdW-DF2": -4.55, "r²SCAN+rVV10": -4.69, "optB88-vdW": -4.71, "RPBE": -4.5, "range": "0.21 eV, 5% of their mean size (0.16 eV without RPBE)", "signs": "agree"}, "in_rev-vdW-DF2": {"bonded": "F to 1 Al (×3)", "bonded_on_the_clean_face": "F to 1 Rh (×3)", "bonds_to_the_slab_Å": {"F3–Al(l)": [1.71], "F5–Al(l)": [1.71], "F6–Al(l)": [1.71]}, "own_bonds_Å": {"Rh1–F2": 1.88, "Rh1–F3": 2.21, "Rh1–F4": 1.88, "Rh1–F5": 2.21, "Rh1–F6": 2.21, "Rh1–F7": 1.88}, "bader_charge_e": -2.67, "bader_charges_e": {"Rh1": 1.46, "F2": -0.51, "F3": -0.86, "F4": -0.51, "F5": -0.86, "F6": -0.86, "F7": -0.51}, "work_function_eV": {"the_layer_alone": 4.6, "with_it": 6.89}, "structure_Å": "Rh1 0.00 0.00 4.58; F2 0.00 1.65 5.48; F3 1.72 1.00 3.62; F4 1.43 -0.83 5.47; F5 -1.72 1.00 3.62; F6 -0.01 -1.98 3.62; F7 -1.42 -0.83 5.48; Al(l) 1.53 0.88 1.92; Al(l) -1.51 0.87 1.92; Al(l) 0.00 -1.76 1.92"}, "doubts": ["Some of these results are doubtful; see the notes after them."], "notes_on_the_results": {"doubts": ["On PET-MAD 106 of 112 starts of RhF6* broke up, so it may split as it lands. Its state is only the lowest that stayed whole.", "RhF6* on the clean face has a moment, but r²SCAN+rVV10 would make the whole slab a magnet. So that method ran without spin, and its energy includes rev-vdW-DF2's change with spin, of -0.07 eV."]}, "run_times": ["a search for a fragment's layers with the learned potential PET-MAD (84 atoms): 578 s on 16 vCPUs (AMD EPYC).", "anneals by molecular dynamics, and relaxations with a learned potential, and not DFT (76 atoms): 73 s on one shared H100.", "relaxations with a learned potential, and not DFT, 2 runs (76 to 83 atoms): 1 to 17 s each on one shared H100.", "rev-vdW-DF2 relaxation of a slab in our DFT code, 8 runs (76 to 83 atoms): 26 to 323 s each on 16 vCPUs (AMD EPYC, Intel Xeon).", "rev-vdW-DF2 single point on a slab in our DFT code, with a search for lower electronic states, 5 runs (76 to 83 atoms): 24 to 926 s each on 16 vCPUs (AMD EPYC, Intel Xeon).", "a search for a fragment's poses with the learned potential PET-MAD (83 atoms): 1,828 s on 16 vCPUs (AMD EPYC).", "r²SCAN+rVV10 single point on a slab in our DFT code, with a search for lower electronic states, 2 runs (76 to 83 atoms): 311 to 461 s each on 16 vCPUs (Intel Xeon).", "optB88-vdW single point on a slab in our DFT code, with a search for lower electronic states, 2 runs (76 to 83 atoms): 65 to 70 s each on 16 vCPUs (AMD EPYC, Intel Xeon).", "RPBE single point on a slab in our DFT code, with a search for lower electronic states, 2 runs (76 to 83 atoms): 44 to 152 s each on 16 vCPUs (AMD EPYC, Intel Xeon).", "rev-vdW-DF2 force constants of an adsorbate by finite differences in our DFT code, 2 runs (83 atoms): 270 to 361 s each on 16 vCPUs (AMD EPYC)."]}